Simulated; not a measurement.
{"formula": "MgHfPt2Sb2", "space_group": "I-42d", "property": "band gap", "method": {"name": "HSE06, without phonons or spin–orbit coupling, but for the values that name the coupling", "program": "dft", "known_error": "In our tests on nine compounds of Pd, Pt or Ir without moments, none an oxide, fluoride or chloride, HSE06 missed the measured gap by 0.3 eV on average, either way."}, "notes": ["The change that spin–orbit coupling makes to the gap is from HSE06 made self-consistent with it."], "caution": "Some of these results are doubtful; see the notes after them.", "structure": {"cell": {"a": 6.331, "c": 12.707}, "sites": [["Mg", "4a", 0, 0, 0], ["Hf", "4b", 0, 0, 0.5], ["Pt", "8d", 0.2638, 0.25, 0.125], ["Sb", "8c", 0, 0, 0.2447]], "relaxed_in": "r²SCAN", "starting_structure": "a calculated one from the Open Quantum Materials Database"}, "values": {"band_gap_eV": 0.17, "gap_type": "direct", "valence_top_at": "Γ", "conduction_bottom_at": "Γ", "least_direct_gap_eV": 0.17, "band_gap_with_spin_orbit_eV": 0.07, "least_direct_gap_with_spin_orbit_eV": 0.07}, "ground_state": {"method": "r²SCAN", "program": "dft", "energy_above_hull_meV_per_atom": 0, "band_gap_eV": 0.0, "band_gap_with_spin_orbit_eV": 0.0, "magnetic_order": "none"}, "notes_on_the_results": {"notes": ["In so narrow a gap the coupling may have inverted the bands, which this calculation doesn't check.", "The remaining notes are on the crystal's structure and ground state.", "The ground state's bands, in r²SCAN, touch or overlap only slightly, and that functional can close a real gap."]}, "run_times": {"this_property": ["HSE06 single point with band energies, 7 runs (12 atoms): from 41 s (32 k-points, bands at 1 k-point) to 92 s (75 k-points, bands at 3 k-points) on 16 vCPUs (AMD EPYC), summing to 7.1 min.", "HSE06+SOC single point with band energies, 4 runs (12 atoms, 75 k-points): from 8.1 min (bands at 1 k-point) to 9.3 min (bands at 3 k-points) on 32 vCPUs (AMD EPYC), summing to 36 min.", "Together these used 21 vCPU-hours."]}}